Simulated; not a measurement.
{"formula": "Bi4Te5Se", "space_group": "C2/m", "property": "phonon spectrum", "method": {"name": "harmonic phonons by finite displacements in r²SCAN+rVV10", "program": "Our DFT code for the forces and phonopy 4.13 for the interpolation, with our own scripts for the force constants and sums", "known_error": "In our tests of r²SCAN, 11 of 136 crystals with a measured structure had an imaginary mode, and in 7 crystals whose lowest mode was at 20i to 73i cm⁻¹, VASP's lay within 9 cm⁻¹ of it."}, "notes": ["The force constants are from frozen waves at 6 distinct wavevectors, on a superlattice that is at least 8 Å across.", "The electrons are smeared by 0.15 eV, which weakens any anomaly that comes from the Fermi surface.", "The zone's boundary is listed only where a wave doubles the cell.", "In a metal an imaginary mode can depend on the functional: in our test on a compound without moments, one of about 70i cm⁻¹ in r²SCAN was a real 75 in PBEsol.", "The k-points can move a metal's low modes far: in our tests a denser mesh raised one by half in one metal, and made a large imaginary one real in another.", "The dispersion's lines are in the reciprocal axes of the conventional cell, and run from Γ up to the wave that doubles the primitive cell. A point with * is interpolated, which is least sure for the lowest branches, and can make a real mode imaginary. On a superlattice under 10 Å across, a low mode with * can be off by half or more, as one was in our test of HfVGe.", "A negative frequency is an imaginary one.", "Wavevectors q are in the reciprocal axes of the conventional cell.", "The vibrations are calculated without spin–orbit coupling, which can shift them with such heavy atoms."], "caution": "Some of these results are doubtful; see the notes after them.", "structure": {"cell": {"a": 19.264, "b": 4.36, "c": 8.583, "beta": 103.84}, "sites": [["Bi", "4i", 0.1726, 0, 0.5785], ["Bi", "4i", 0.484, 0, 0.2442], ["Te", "2a", 0, 0, 0], ["Te", "4i", 0.3309, 0, 0.6853], ["Te", "4i", 0.3305, 0, 0.1561], ["Se", "2c", 0, 0, 0.5]], "relaxed_in": "r²SCAN+rVV10", "starting_structure": "a calculated one from the Alexandria database"}, "values": {"has_imaginary_modes": true, "most_imaginary_frequency_cm-1": -49, "most_imaginary_at": "Γ", "highest_frequency_cm-1": 153, "optical_frequencies_at_gamma_cm-1": [-49, -25, -14, 32, 35, 42, 43, 43, 55, 64, 65, 68, 73, 77, 87, 91, 99, 99, 104, 108, 111, 120, 130, 131, 141, 146, 148], "frequencies_at_zone_boundary_cm-1": {"q = (1, 0, 0)": [-48, -23, -12, 20, 22, 22, 25, 39, 42, 43, 46, 49, 62, 63, 72, 72, 77, 88, 91, 99, 103, 103, 111, 118, 120, 126, 134, 138, 148, 153], "q = (0, 0, 1/2)": [-47, 19, 21, 30, 30, 34, 37, 41, 54, 54, 55, 67, 70, 72, 75, 81, 89, 89, 96, 98, 99, 100, 107, 110, 125, 128, 132, 144, 147, 147], "q = (1, 0, 1/2)": [-46, 20, 23, 33, 34, 39, 40, 42, 46, 54, 61, 64, 65, 72, 73, 82, 88, 91, 94, 99, 99, 101, 103, 117, 126, 126, 135, 138, 150, 152], "q = (1/2, 1/2, 0)": [-43, 19, 27, 33, 36, 36, 42, 51, 51, 57, 60, 64, 67, 69, 73, 74, 78, 91, 91, 94, 95, 102, 103, 107, 120, 127, 131, 134, 144, 146], "q = (1/2, 1/2, 1/2)": [-41, 25, 36, 37, 39, 43, 48, 48, 58, 58, 60, 69, 74, 75, 77, 83, 91, 94, 94, 96, 96, 98, 102, 104, 113, 116, 131, 131, 144, 144]}, "dispersion_cm-1": {"(ζ, 0, 0)": {"ζ = 0": [-49, -25, -14, 0, 0, 0, 32, 35, 42, 43, 43, 55, 64, 65, 68, 73, 77, 87, 91, 99, 99, 104, 108, 111, 120, 130, 131, 141, 146, 148], "ζ = 1/2*": [-48, -24, -13, 10, 12, 24, 29, 32, 41, 44, 45, 54, 63, 64, 70, 73, 82, 88, 91, 98, 100, 103, 107, 116, 120, 127, 133, 139, 147, 151], "ζ = 1": [-48, -23, -12, 20, 22, 22, 25, 39, 42, 43, 46, 49, 62, 63, 72, 72, 77, 88, 91, 99, 103, 103, 111, 118, 120, 126, 134, 138, 148, 153]}, "(0, ζ, 0)": {"ζ = 0": [-49, -25, -14, 0, 0, 0, 32, 35, 42, 43, 43, 55, 64, 65, 68, 73, 77, 87, 91, 99, 99, 104, 108, 111, 120, 130, 131, 141, 146, 148], "ζ = 1/2*": [-43, 19, 28, 32, 35, 39, 40, 50, 52, 59, 59, 65, 66, 69, 74, 74, 82, 90, 92, 94, 95, 97, 103, 109, 120, 127, 130, 135, 145, 146], "ζ = 1": [-48, -23, -12, 20, 22, 22, 25, 39, 42, 43, 46, 49, 62, 63, 72, 72, 77, 88, 91, 99, 103, 103, 111, 118, 120, 126, 134, 138, 148, 153]}, "(0, 0, ζ)": {"ζ = 0": [-49, -25, -14, 0, 0, 0, 32, 35, 42, 43, 43, 55, 64, 65, 68, 73, 77, 87, 91, 99, 99, 104, 108, 111, 120, 130, 131, 141, 146, 148], "ζ = 1/4*": [-48, 12, 13, 22, 26, 33, 37, 37, 40, 55, 60, 63, 67, 68, 71, 75, 78, 88, 89, 91, 98, 103, 110, 112, 116, 128, 135, 143, 148, 148], "ζ = 1/2": [-47, 19, 21, 30, 30, 34, 37, 41, 54, 54, 55, 67, 70, 72, 75, 81, 89, 89, 96, 98, 99, 100, 107, 110, 125, 128, 132, 144, 147, 147]}}, "density_of_states": {"bin_width_cm-1": 10, "percent_of_modes": [0, 1, 5, 10, 8, 9, 6, 10, 9, 10, 9, 5, 4, 5, 6, 1], "percent_imaginary": 3.5}, "mean_frequency_cm-1": null, "zero_point_energy_meV_per_atom": null, "vibrational_entropy_J_per_K_mol_atoms": null, "isochoric_heat_capacity_J_per_K_mol_atoms": null}, "ground_state": {"method": "r²SCAN+rVV10", "program": "our DFT code", "energy_above_hull_meV_per_atom": 99, "magnetic_order": "none"}, "notes_on_the_results": {"notes": ["The imaginary modes weren't calculated again with more k-points, although too few can make one where the bands are steep.", "There are imaginary modes at 6 of the 6 wavevectors that were calculated. The lowest calculated mode is 49i cm⁻¹ at Γ. It has 89% of its kinetic energy on Te and 10% on Bi, and moves the atoms mostly along a. Te moves furthest. So the crystal, as calculated, would distort at 0 K, unless zero-point motion prevents it. Heat can make such a structure stable, which harmonic phonons can't show.", "The sums over the modes don't count as values, since they need every mode to be real. With every imaginary mode, which is 3.5% of all, taken as a real one of the same size, the sums over the zone give a mean frequency of 80 cm⁻¹, a zero-point energy of 14.8 meV per atom, and at 298 K an entropy of 51.9 and a heat capacity of 24.6 J/(K·mol of atoms).", "It's calculated as a metal, without LO–TO splitting, so if the real crystal has a gap, the top of each band of modes may be too low.", "The remaining notes are on the crystal's structure and ground state.", "The ground state's bands, in r²SCAN+rVV10, touch or overlap only slightly, and that functional can close a real gap.", "Spin–orbit coupling takes the ground state's density of states at the Fermi level from 0.04 to 0.17 per eV per atom."]}, "run_times": {"this_property": ["Our DFT code, r²SCAN+rVV10 single point, 90 runs: from 13 s (10 atoms, 192 k-points) to 2.0 min (20 atoms, 96 k-points) on 16 vCPUs, summing to 78 min.", "phonopy, phonon spectrum and thermal properties from given force constants (10 atoms): 2 s on 4 vCPUs (AMD EPYC).", "phonopy, phonon density of states from given force constants (10 atoms): 2 s on 4 vCPUs (AMD EPYC).", "phonopy, phonon dispersion from given force constants (10 atoms): 2 s on 4 vCPUs (AMD EPYC).", "Together these used 21 vCPU-hours."]}}